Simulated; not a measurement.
{"formula": "ZrZnIn2", "space_group": "P4/mmm", "property": "relaxed structure and formation energy", "method": {"name": "r²SCAN", "program": "dft", "known_error": "On alloys and other crystals with few anions or none in our tests, it missed measured formation enthalpies by 0.05 eV per atom and volumes by 1.5% on average. Its competing phases and elements may have used any of our builds. Put on one zero, their energies agreed within 0.13 meV per atom in nine of ten, but about one magnetic run in fifty ended in another state."}, "notes": ["A learned potential took the relaxation's first steps, and DFT finished it. No distortion of lower symmetry was looked for, except any that an order of spins or orbitals brings, so the crystal may be unstable against one.", "The hull is built from a list of measured and predicted phases of these elements, in the same method. Most of those were relaxed by a learned potential and then loosely by DFT, which in a few left the potential's cell as it was.", "In our tests the cohesive energies of 22 transition metals missed by 0.4 eV per atom on average, and a compound carries its elements' errors in proportion.", "The states at the Fermi level are averaged over about 0.1 eV.", "The formation energy is relative to ω-Zr (lower in r²SCAN than its usual form), hcp Zn and tetragonal In.", "Our list of phases has no other structure of this formula, so none was compared."], "values": {"formation_energy_eV_per_atom": -0.351, "energy_above_hull_meV_per_atom": 7, "cohesive_energy_eV_per_atom": 3.34, "band_gap_eV": 0.0, "states_at_fermi_level_per_eV_per_atom": 0.25, "unenhanced_sommerfeld_coefficient_mJ_per_K2_per_mol_of_atoms": 0.59, "density_g_per_cm3": 8.02, "volume_Å3_per_atom": 19.99, "magnetic_order": "none", "dimensions_of_bonding": 3, "is_polar": false, "nearest_neighbours_Å": {"Zn–In": 3.04, "Zr–In": 3.04}, "neighbours": {"Zr": "8 In at 3.04 Å and 4 Zn at 3.05 Å [cuboctahedron]", "Zn": "8 In at 3.04 Å and 4 Zr at 3.05 Å [cuboctahedron]", "In": "4 Zr at 3.04 Å, 4 Zn at 3.04 Å and 4 In at 3.05 Å [cuboctahedron]"}, "lowest_mixture_of_other_formulas": [{"formula": "Zr2Zn3In3", "space_group": "Pmmm", "share_of_atoms": 0.667, "formation_energy_eV_per_atom": -0.371, "structure_is_by_analogy": true}, {"formula": "ZrIn3", "space_group": "I4/mmm", "share_of_atoms": 0.333, "formation_energy_eV_per_atom": -0.335, "structure_is_from": "the Materials Project"}], "energy_above_that_mixture_meV_per_atom": 7}, "structure": {"cell": {"a": 4.32, "c": 4.285}, "sites": [["Zr", "1a", 0, 0, 0], ["Zn", "1c", 0.5, 0.5, 0], ["In", "2e", 0, 0.5, 0.5]], "relaxed_in": "r²SCAN", "before_relaxation": {"source": "a calculated one from the Alexandria database", "space_group": "P4/mmm", "cell": {"a": 4.36, "c": 4.305}, "sites": [["Zr", "1a", 0, 0, 0], ["Zn", "1c", 0.5, 0.5, 0], ["In", "2e", 0, 0.5, 0.5]]}}, "notes_on_the_results": {"notes": ["The relaxed crystal is itself among the listed phases, one built by analogy with a form of ZrZnAl₂.", "No lower state came from starting with parallel spins."]}, "run_times": {"relaxation_and_ground_state": ["The learned potential PET-MAD, first guess at the structure, which DFT may not use (4 atoms): 14 s on 4 vCPUs (AMD EPYC).", "r²SCAN single point, 4 runs (4 atoms): from 4 s (392 k-points, light settings) to 43 s (392 k-points, spin-polarised, light settings) on 4 vCPUs (Intel Xeon), summing to 64 s.", "r²SCAN relaxation (4 atoms, 432 k-points, 5 steps): 18 s on 4 vCPUs (Intel Xeon).", "r²SCAN relaxation (4 atoms, 2,560 k-points, 5 steps): 31 s on 16 vCPUs (Intel Xeon).", "r²SCAN single point with band energies (4 atoms, 588 k-points, bands at 258 k-points): 10 s on 4 vCPUs (Intel Xeon).", "Together these used 15 vCPU-minutes."]}}